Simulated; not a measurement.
{"series": "Splitting the dimer of MF2, in the gas", "what_changes": "the central atom, M", "about": "These values are gathered from the members' own records, and the series may have further members that aren't given here. A pair of members is compared in the methods that have both. The methods disagree on it if two put it in opposite orders, each by more than any stated margin, and it's otherwise too close to tell if one is within that margin. Signs are counted likewise. A percentage is null where the mean size is within the margin. Agreement between methods doesn't show that they're right.", "quantities": [{"quantity": "the reaction's enthalpy at 298 K, in kJ/mol", "methods_and_checks": ["Single points, in Gaussian bases, on PBE0-D3(BJ) structures, with shared vibrational and spin–orbit terms. CCSD(T) is in a triple-zeta basis, with MP2's correction to quadruple zeta. A member may never have been made. The check that follows covers only the members that are marked as within it. On 20 measured enthalpies of splitting dimers (halides of Li, Na, K, Al, Ga, In, Sn and Fe, and Al2Me6), ωB97M-V is off by a mean of 5 kJ/mol (3.1%), and passes the marks that were set beforehand."], "members": [{"member": "BeF2", "note": "The dimer is bridged by 2 F.", "ωB97M-V": 147.6, "PBE0-D3(BJ)": 150.2, "r²SCAN-D4": 157.8, "ωB97M(2)": 144.8, "CCSD(T)": 150.0}, {"member": "MgF2", "note": "The dimer is bridged by 2 F.", "ωB97M-V": 246.6, "PBE0-D3(BJ)": 247.3, "r²SCAN-D4": 255.0, "ωB97M(2)": 247.2, "CCSD(T)": 253.3}, {"member": "CaF2", "note": "The dimer is bridged by 3 F.", "ωB97M-V": 269.3, "PBE0-D3(BJ)": 260.2, "r²SCAN-D4": 272.7, "ωB97M(2)": 273.9, "CCSD(T)": 286.2}, {"member": "SrF2", "note": "The dimer is bridged by 3 F.", "ωB97M-V": 276.7, "PBE0-D3(BJ)": 262.5, "r²SCAN-D4": 274.4, "ωB97M(2)": 280.7, "CCSD(T)": 293.1}, {"member": "BaF2", "note": "The dimer is bridged by 3 F.", "ωB97M-V": 237.1, "PBE0-D3(BJ)": 216.6, "r²SCAN-D4": 226.1, "ωB97M(2)": 239.1, "CCSD(T)": 242.8}, {"member": "ZnF2", "note": "The dimer is bridged by 2 F.", "ωB97M-V": 125.4, "PBE0-D3(BJ)": 119.0, "r²SCAN-D4": 124.9, "ωB97M(2)": 123.9, "CCSD(T)": 141.9}, {"member": "CdF2", "note": "The dimer is bridged by 2 F.", "ωB97M-V": 140.9, "PBE0-D3(BJ)": 127.2, "r²SCAN-D4": 136.6, "ωB97M(2)": 138.1, "CCSD(T)": 138.0}, {"member": "SiF2", "note": "The dimer is held by a bond between its centres, with no bridge.", "ωB97M-V": -5.7, "PBE0-D3(BJ)": 33.7, "r²SCAN-D4": 48.1, "ωB97M(2)": -4.4, "CCSD(T)": 9.8}, {"member": "GeF2", "note": "The dimer is bridged by 2 F.", "ωB97M-V": 94.6, "PBE0-D3(BJ)": 89.0, "r²SCAN-D4": 97.7, "ωB97M(2)": 88.2, "CCSD(T)": 86.9}, {"member": "SnF2", "note": "It's within the check. The dimer is bridged by 2 F.", "ωB97M-V": 159.8, "PBE0-D3(BJ)": 150.0, "r²SCAN-D4": 161.6, "ωB97M(2)": 155.1, "CCSD(T)": 156.7}, {"member": "PbF2", "note": "The dimer is bridged by 2 F.", "ωB97M-V": 176.4, "PBE0-D3(BJ)": 166.4, "r²SCAN-D4": 177.7, "ωB97M(2)": 173.2, "CCSD(T)": 175.3}], "agreement": {"margin": 4.0, "all methods": {"on_each_member's_sign": {"agree": 10, "disagree": 1}, "on_each_pair's_order": {"agree": 52, "disagree": 0, "too_close_to_tell": 3}}, "PBE0-D3(BJ) against ωB97M-V": {"on_each_member's_sign": {"agree": 10, "disagree": 1}, "on_each_pair's_order": {"agree": 53, "disagree": 0, "too_close_to_tell": 2}, "mean_difference": -4.24, "mean_absolute_difference_as_percent_of_the_mean_size": 7.0, "mean_absolute_difference_in_changes_between_members_as_percent_of_their_mean_size": 15.7}, "r²SCAN-D4 against ωB97M-V": {"on_each_member's_sign": {"agree": 10, "disagree": 1}, "on_each_pair's_order": {"agree": 53, "disagree": 0, "too_close_to_tell": 2}, "mean_difference": 5.81, "mean_absolute_difference_as_percent_of_the_mean_size": 5.3, "mean_absolute_difference_in_changes_between_members_as_percent_of_their_mean_size": 15.7}, "ωB97M(2) against ωB97M-V": {"on_each_member's_sign": {"agree": 11, "disagree": 0}, "on_each_pair's_order": {"agree": 55, "disagree": 0}, "mean_difference": -0.809, "mean_absolute_difference_as_percent_of_the_mean_size": 1.8, "mean_absolute_difference_in_changes_between_members_as_percent_of_their_mean_size": 4.3}, "CCSD(T) against ωB97M-V": {"on_each_member's_sign": {"agree": 10, "disagree": 1}, "on_each_pair's_order": {"agree": 54, "disagree": 0, "too_close_to_tell": 1}, "mean_difference": 5.94, "mean_absolute_difference_as_percent_of_the_mean_size": 5.0, "mean_absolute_difference_in_changes_between_members_as_percent_of_their_mean_size": 11.0}}}]}